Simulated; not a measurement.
{"formula": "CuGePS", "space_group": "R3m", "property": "point defect", "of": {"defect": "Ge on Cu's site"}, "method": {"name": "r²SCAN supercell at one k-point, searched from several starting structures in PBEsol, corrected for its size, and set against HSE06's band edges", "program": "VASP 6.6.1, with our DFT code for the band edges and the permittivity, and pydefect 0.10.1 for the correction", "known_error": "This sort of defect wasn't checked systematically, but donors' levels deeper than 0.1 eV were 0.4 eV from measured ones on average, and anion vacancies' 0.6 eV; formation energies were 0.5 eV off for Schottky and Frenkel pairs, nearly all in halides, and a like calculation of neutral oxygen vacancies was 0.8 eV off; those tests had no host whose gap r²SCAN closes."}, "notes": ["Charges from +3 to +1 were calculated, in a supercell of 48 atoms whose images lie 9.9 Å apart. There, at one mean-value k-point, away from Γ, VASP relaxed ten defect structures with PBEsol, and then, with r²SCAN, the best at each charge that the defect held. A relaxation stops, often at its first step in the second functional, once it is predicted to gain under 4 meV more in the first or 8 meV in the second, and that gain is counted. One that runs out of steps may have up to 50 meV left. The size correction (after Kumagai and Oba) uses a static permittivity of 11.7 to 13.2 by axis, from our DFT code's perturbation theory with r²SCAN. That functional gives this crystal next to no gap, so the permittivity is a rough one, from a coarse k-mesh that avoids the points of high symmetry.", "The remaining notes are on the crystal's structure and ground state.", "r²SCAN puts Cu's and Ag's filled d levels too high, so such a compound's gap is typically 0.6 to 1.1 eV too narrow, and can close."], "caution": "Some of these results are doubtful; see the notes after them.", "structure": {"cell": {"a": 3.747, "c": 18.463}, "sites": [["Cu", "3a", 0, 0, 0], ["Ge", "3a", 0, 0, 0.4928], ["P", "3a", 0, 0, 0.8798], ["S", "3a", 0, 0, 0.3731]], "relaxed_in": "r²SCAN", "starting_structure": "a calculated one, made by putting other elements into a structure from the Materials Project or the Crystallography Open Database and relaxing it with the learned potential PET-OMat"}, "values": {"host_band_gap_eV": 0.64, "stable_charges": [3, 2, 1, 0], "further_charges_may_be_stable": true, "transition_levels": [{"charges": "+3/+2", "above_valence_band_eV": 0.02, "below_conduction_band_eV": 0.62}, {"charges": "+2/+1", "above_valence_band_eV": 0.06, "below_conduction_band_eV": 0.58}, {"charges": "+1/0", "above_valence_band_eV": 0.62, "below_conduction_band_eV": 0.03, "kind": "shallow donor"}], "formation_energy_with_fermi_level_at_valence_band_top_eV": {"+3": 1.55, "+2": 1.57, "+1": 1.62, "0": 2.24}, "formation_energy_with_fermi_level_in_mid_gap_eV": 1.94, "growth_for_these_energies": {"favours_the_defect": "most", "chemical_potentials_from_elements_at_0_K_eV": {"Ge": 0.0, "Cu": -0.43}, "in_equilibrium_with": ["elemental Ge", "solid GeS₂ from the Materials Project", "solid CuGe₂P₃ from Alexandria"]}, "opposite_growth": {"chemical_potentials_from_elements_at_0_K_eV": {"Ge": -0.11, "Cu": -0.08}, "in_equilibrium_with": ["solid Cu₂P from Alexandria", "solid CuP₂ from the Materials Project", "solid Cu₃GeS₄ from Alexandria"], "adds_to_formation_energy_eV": 0.46}, "unpaired_electrons": {"+3": 0, "+2": 1, "+1": 0}}, "ground_state": {"method": "r²SCAN", "program": "our DFT code", "energy_above_hull_meV_per_atom": 0, "magnetic_order": "none"}, "notes_on_the_results": {"notes": ["Aligned by the mean electrostatic potential, HSE06's valence-band top lies 0.53 eV below r²SCAN's, and its conduction-band bottom 0.06 eV above r²SCAN's, whose gap is 0.06 eV with the supercell's settings. Unless it is said below, a deep level stays put while those edges move, so its depth changes by that edge's shift.", "The level (+1/0) is shallow: no supercell had that charge, and a hydrogen-like model with a calculated band mass of 0.27 free-electron masses binds it by roughly 0.025 eV.", "At a charge of +3, it has 3 S at 2.29 Å and 1 P at 2.41 Å, where Cu had 1 P at 2.22 Å and 3 S at 2.28 Å. At a charge of +2, with one unpaired electron and 72% of the atoms' spin on one Ge, three S and one P, it has 3 S at 2.41 Å and 1 P at 2.53 Å, where Cu had 1 P at 2.22 Å and 3 S at 2.28 Å. At a charge of +1, it has 2 S at 2.36 Å, 1 P at 2.61 Å and 2 Cu at 2.62 Å, where Cu had 1 P at 2.22 Å and 3 S at 2.28 Å (of which 1 S is now 3.64 Å away), and lies 1.5 Å off the site.", "No run was made at a charge of 0, so a deeper state there isn't ruled out. No run was made at a negative charge, since the search stops where PBEsol shows no level of the defect's own for more electrons, so such a state isn't ruled out. That near the valence-band top, and at so high a charge, (+3/+2) and (+2/+1) may not lie in the gap at all, given the error of the correction for the cell's size. Not every starting structure settled in the search for a distortion that traps an electron at a charge of +3, so a lower state at a charge of +2 may have been missed.", "These further numbers aren't settled. At a charge of +2 the search for a trapped electron found one that is bound by 0.68 eV, but its level reached the gap's other edge, where this method can't follow it.", "The level (+3/+2) lies inside r²SCAN's own valence band, and would leave the gap if it moved with that edge to HSE06's. The level (+2/+1) lies inside r²SCAN's own valence band, and would leave the gap if it moved with that edge to HSE06's. The charge +2 is stable by only 0.02 eV, which is within this method's error, so it may not be stable at all. With so narrow a gap in r²SCAN the bands are far from parabolic, so the band mass is rough, and so is a shallow level's depth. Only the nearest neighbours are listed, so longer bonds may be left out."]}, "run_times": {"this_property": ["Our DFT code, r²SCAN single point, 2 runs (4 atoms): 5 s (108 k-points) and 19 s (2,916 k-points) on 4 vCPUs (AMD EPYC).", "Our DFT code, HSE06 single point with band energies, 2 runs (4 atoms, 196 k-points): 21 s (bands at 1 k-point) and 25 s (bands at 3 k-points) on 16 vCPUs (AMD EPYC).", "Our DFT code, HSE06 single point (4 atoms, 196 k-points): 13 s on 16 vCPUs (AMD EPYC).", "Our DFT code, r²SCAN single point with band energies (4 atoms, 256 k-points, bands at 4 k-points): 6 s on 4 vCPUs (AMD EPYC).", "Our DFT code, r²SCAN DFPT permittivity and Born charges with their ground state (4 atoms, 108 k-points): 81 s on 4 vCPUs (AMD EPYC).", "Our DFT code, r²SCAN DFPT Γ-point phonons with their ground state (4 atoms, 108 k-points): 3.5 min on 4 vCPUs (AMD EPYC).", "pydefect, finite-size charge corrections, 16 runs: 2 to 3 s each on 4 vCPUs, summing to 39 s.", "Its runs, timed or not, include those on the perfect crystal, and any on an element, but not those behind its hull of competing phases."]}}